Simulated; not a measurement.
{"formula": "Sr4GeAs4", "space_group": "P-43n", "property": "band gap under pressure", "method": {"name": "r²SCAN+rVV10, from cells of slightly less and more volume with the shape and atoms relaxed, at 0 K", "program": "dft", "known_error": "In our tests of r²SCAN on nine mostly stiff crystals without moments, the gap's dE/d ln V was on average 1.0 eV from the measured one and its dE/dP 7 meV per GPa, though a soft crystal's error per GPa can be many times that."}, "caution": "Some of these results are doubtful; see the notes after them.", "structure": {"cell": {"a": 12.785}, "sites": [["Sr", "8e", 0.1436, 0.1436, 0.1436], ["Sr", "24i", 0.0977, 0.3566, 0.8686], ["Ge", "2a", 0, 0, 0], ["Ge", "6c", 0.25, 0.5, 0], ["As", "8e", 0.3896, 0.3896, 0.3896], ["As", "24i", 0.1084, 0.3541, 0.6196]], "relaxed_in": "r²SCAN+rVV10", "starting_structure": "a calculated one from the Materials Project"}, "values": {"gap_slope_with_pressure_meV_per_GPa": -20.7, "gap_slope_with_log_volume_eV": 0.99, "least_direct_gap_slope_with_log_volume_eV": 0.99, "hydrostatic_bulk_modulus_GPa": 47.6}, "ground_state": {"method": "r²SCAN+rVV10", "program": "dft", "energy_above_hull_meV_per_atom": 0, "band_gap_eV": 1.05, "magnetic_order": "none"}, "notes_on_the_results": {"notes": ["With 2% less and more volume (steps of 0.02 in ln V), and the shape and atoms relaxed, the pressure changes by +0.99 and −0.91 GPa, which is a bulk modulus of 47.6 GPa.", "The r²SCAN+rVV10 gap changes by −20 meV when squeezed and by +19 meV when stretched, so dE/d ln V is 0.99 eV and dE/dP is −20.7 meV per GPa.", "The gap stays direct, so the least direct gap has nearly the same slope.", "A slope of under 1 eV in the volume is within the method's error, so even its sign is unsure.", "The remaining notes are on the crystal's structure and ground state.", "At its size, the gap in r²SCAN+rVV10 is typically 20 to 40% too narrow, by our tests, and can be under half the real one."]}, "run_times": {"this_property": ["r²SCAN+rVV10 relaxation in a fixed cell, 3 runs (72 atoms, 3×3×3 k-mesh): from 62 s (2 steps) to 1.7 min (4 steps) on 16 vCPUs (AMD EPYC), summing to 4.2 min.", "r²SCAN+rVV10 single point with band energies, 3 runs (72 atoms, bands at 20 k-points): from 1.8 min to 2.0 min (both of those: 4 k-points) on 16 vCPUs (AMD EPYC), summing to 5.8 min.", "Together these used 2.7 vCPU-hours."]}}